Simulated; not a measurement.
{"formula": "K2GaAlSe4", "space_group": "I-4", "property": "effective masses", "method": {"name": "r²SCAN+rVV10 without spin–orbit coupling or phonons, as the bare bands' conductivity masses, averaged over each edge's carriers at 300 K", "program": "The DFT code and BoltzTraP2 26.3.1", "known_error": "In our tests against HSE06 with spin–orbit coupling, r²SCAN's mean masses were 8% off for the electrons of 12 semiconductors and 13% off for the holes of nine, which were mostly too light."}, "notes": ["A carrier's mass is the harmonic mean over directions.", "The distance to the next band is the least at one k-point, among the states within 0.1 eV of the edge.", "The remaining notes are on the crystal's structure and ground state.", "The gap in r²SCAN+rVV10 is typically 20 to 30% too narrow, by our tests."], "structure": {"cell": {"a": 7.24, "c": 8.533}, "sites": [["K", "2a", 0, 0, 0], ["K", "2c", 0, 0.5, 0.25], ["Ga", "2b", 0, 0, 0.5], ["Al", "2d", 0, 0.5, 0.75], ["Se", "8g", 0.1602, 0.2497, 0.6283]], "relaxed_in": "r²SCAN+rVV10", "starting_structure": "a calculated one from the Alexandria database"}, "values": {"electron_mass_mₑ": 0.31, "electron_masses_by_direction_mₑ": {"in the ab plane": 0.3, "along c": 0.35}, "electron_density_of_states_mass_mₑ": 0.3, "effective_density_of_conduction_states_at_300_K_per_cm3": 4.2e+18, "conduction_bottom_at": "Γ", "distance_to_the_next_conduction_band_eV": 1.19, "hole_mass_mₑ": 0.8, "hole_masses_by_direction_mₑ": {"in the ab plane": 1.2, "along c": 0.48}, "hole_density_of_states_mass_mₑ": 0.8, "effective_density_of_valence_states_at_300_K_per_cm3": 1.8e+19, "valence_top_at": "Γ", "distance_to_the_next_valence_band_eV": 0.54}, "ground_state": {"method": "r²SCAN+rVV10", "program": "dft", "energy_above_hull_meV_per_atom": 51, "magnetic_order": "none"}, "run_times": {"this_property": ["r²SCAN+rVV10 single point with band energies, 2 runs (8 atoms, 4×4×4 k-mesh): 11 s (bands at 43 k-points) and 24 s (bands at 42 k-points) on 4 vCPUs.", "r²SCAN+rVV10 single point with band energies, 4 runs (8 atoms, 4×4×4 k-mesh): from 8 s (bands at 142 k-points) to 21 s (bands at 320 k-points) on 16 vCPUs, summing to 52 s.", "BoltzTraP2, band interpolation and Boltzmann transport (8 atoms, 3 bands, 313 irreducible k-points): 11 s on 4 vCPUs (AMD EPYC).", "Together these used 17 vCPU-minutes."]}}